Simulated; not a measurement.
{"molecule": "MoHF", "what": "The cross section and rate for the ionisation of fluorohydridomolybdenum by electrons, with its polarisability, in the gas", "formula": "HFMo", "about": "Each species is calculated as one molecule in vacuum, in its lowest form found. Molecules are chosen to fill series, and some have never been made.", "series": ["The ions of MHF, in the gas", "The ions of MoFX, in the gas", "The ions of MoHX, in the gas", "The ions of MoHₙF, in the gas", "The ions of MoH₂₋ₙFₙ, in the gas", "The ions of MoHFₙ, in the gas"], "method": {"structure": "The lowest form found of the neutral, a quintet, from starts that the learned potential OrbMol-v2 proposed. It was relaxed in ωB97X-D3(BJ), in PySCF.", "cross_section": "The binary-encounter-Bethe (BEB) model of Kim and Rudd (Phys. Rev. A 50, 3954), a formula with no fitted constant, on the binding and kinetic energies of Hartree–Fock orbitals from PySCF 2.15.1. Those are in def2-TZVP. The level with the largest share (93%) of the orbital that ωB97X-D3(BJ)'s ion lacks is moved to ωB97M-V's vertical ionisation energy, as is any that lies above that, and the others keep Hartree–Fock's energies, which are often too deep. The rates depend strongly on those levels, so they're rougher than the peak. It's the total over all the ions that a collision gives, but leaves out excitation followed by autoionisation. Orbitals of like energies are listed together. Atoms beyond Ne have that basis uncontracted, and SBKJC core potentials, after Huo and Kim (Chem. Phys. Lett. 319, 576). Ionisation from those cores is left out.", "on_G₀W₀'s_levels": "The same sum, on ωB97X-D3(BJ)'s orbitals in that basis, with their binding energies from PySCF's G₀W₀ (density-fitted, by analytic continuation), and with no level moved. Each estimates a band of the photoelectron spectrum, without spin–orbit coupling, though beyond about 20 eV a real band often breaks up into satellites. Levels that DFT puts deeper than 40 eV only keep DFT's energies, and are marked so. A level's make-up is Löwdin's, in the free atoms' orbitals. Each spin has levels of its own, which only roughly stand for the ion's multiplets.", "dipole_and_polarisability": "ωB97M-V without its VV10 term, in PySCF, with all electrons in x2c-TZVPPall and diffuse functions. The polarisability is the electronic part alone, from the dipole in small static fields."}, "checks_against_measurements": ["On 1 measured peak cross section of a transition metal's compound, BEB on Hartree–Fock's levels is off by 0.30 Å² (2.0%), but that is too few to judge. BEB on G₀W₀'s levels is off by 9.7%.", "The rates, and the cross sections away from the peak, aren't checked.", "On 23 measured first photoelectron bands of transition metals' compounds (mostly closed shells), G₀W₀ is off by a mean of 0.25 eV (2.6%) and at most 0.7 eV, which passes the limit of 5% that was set beforehand. Their deeper levels aren't checked.", "On 16 measured polarisabilities (of hydrides, halides, three metallocenes and OsO4), ωB97M-V is off by a mean of 0.31 Å³ (3.6%), which passes the limit of 6% that was set beforehand, as do its trends. It had no case like this one, so this counts as unchecked."], "vertical_ionisation_energy_eV": {"ωB97M-V": 8.53, "PBE0-D3(BJ)": 8.67, "r²SCAN-D4": 8.78, "B2GP-PLYP-D3(BJ)": 8.6, "CCSD(T)": 8.66}, "Hartree–Fock_orbitals_[binding_eV,kinetic_eV,electrons]": [[9.2, 29.9, 1, "moved to the ionisation energy"], [10.9, 63.0, 1], [11.4, 54.9, 2], [11.8, 19.1, 1], [12.2, 35.0, 1], [15.8, 79.2, 2], [16.3, 78.0, 1], [16.7, 78.8, 3], [40.2, 105.8, 2], [46.7, 51.1, 2], [48.3, 51.8, 1], [53.9, 49.7, 3], [79.2, 33.1, 1], [84.3, 32.4, 1], [713.4, 1013.4, 2]], "BEB_cross_section_Å²": {"10 eV": 0.15, "12 eV": 0.439, "15 eV": 1.29, "20 eV": 2.68, "30 eV": 4.54, "50 eV": 5.95, "70 eV": 6.35, "100 eV": 6.31, "200 eV": 5.26, "500 eV": 3.24, "1000 eV": 2.0}, "its_peak": {"eV": 81, "Å²": 6.39}, "BEB_rate_coefficient_for_Maxwellian_electrons_m³_per_s": {"kT = 2 eV": {"value": 2.5e-16, "with_the_methods'_highest_and_lowest_ionisation_energies": [2.3e-16, 2.5e-16]}, "kT = 3 eV": {"value": 1.8e-15, "with_the_methods'_highest_and_lowest_ionisation_energies": [1.7e-15, 1.8e-15]}, "kT = 5 eV": {"value": 1e-14, "with_the_methods'_highest_and_lowest_ionisation_energies": [9.8e-15, 1e-14]}, "kT = 10 eV": {"value": 4.7e-14, "with_the_methods'_highest_and_lowest_ionisation_energies": [4.7e-14, 4.7e-14]}}, "on_G₀W₀'s_levels": {"G₀W₀_levels_[binding_eV,kinetic_eV,electrons,make-up]": [[8.7, 35.9, 1, "50% Mo 4d, 38% Mo 5s"], [9.0, 61.8, 1, "83% Mo 4d"], [9.5, 53.7, 2, "94% Mo 4d"], [11.0, 22.6, 1, "65% H 1s, 20% Mo 4d"], [11.5, 29.5, 1, "52% H 1s, 34% Mo 4d"], [14.0, 78.9, 2, "92% F 2p"], [14.6, 79.0, 3, "86% F 2p"], [15.0, 81.4, 1, "84% F 2p"], [34.7, 108.0, 2, "92% F 2s"], [43.4, 50.8, 2, "100% Mo 4p", "DFT's"], [44.4, 50.3, 1, "96% Mo 4p", "DFT's"], [46.7, 50.0, 3, "99% Mo 4p", "DFT's"], [71.1, 33.2, 1, "99% Mo 4s", "DFT's"], [73.6, 33.0, 1, "99% Mo 4s", "DFT's"], [672.5, 1012.9, 2, "100% F 1s", "DFT's"]], "BEB_cross_section_Å²": {"10 eV": 0.223, "12 eV": 0.812, "15 eV": 1.87, "20 eV": 3.59, "30 eV": 5.64, "50 eV": 7.17, "70 eV": 7.57, "100 eV": 7.45, "200 eV": 6.12, "500 eV": 3.73, "1000 eV": 2.3}, "its_peak": {"eV": 78, "Å²": 7.59}, "BEB_rate_coefficient_for_Maxwellian_electrons_m³_per_s": {"kT = 2 eV": 3.9e-16, "kT = 3 eV": 2.6e-15, "kT = 5 eV": 1.4e-14, "kT = 10 eV": 6.1e-14}, "agreement": "Its first level, at 8.66 eV, is 1% above ωB97M-V's vertical ionisation energy without its spin–orbit shift. Its peak is 19% above that on Hartree–Fock's levels, and its rate at kT = 3 eV is 46% above theirs."}, "in_ωB97M-V": {"dipole_moment_D": 3.04, "mean_polarisability_Å³": 7.44}, "atoms_in_ωB97X-D3(BJ)_Å": "Mo 0.000 0.000 0.000; H -0.285 -1.686 0.151; F 1.502 0.719 0.867", "run_times": ["ωB97X-D3(BJ) relaxations of a neutral species, with its vibrations, and its single points in four functionals and with spin–orbit coupling, and its ions at that structure, its Hartree–Fock orbitals and its dipole in small fields, in PySCF (3 atoms): 222 s on 4 vCPUs (AMD EPYC).", "ωB97X-D3(BJ) single points of a neutral and its cation, with the neutral's Hartree–Fock orbitals and G0W0 levels, in PySCF (3 atoms): 18 s on 4 vCPUs (Intel Xeon)."]}